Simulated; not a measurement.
{"formula": "B4P2Br4", "space_group": "P2_1/c", "property": "Bader charges", "method": {"name": "r²SCAN+rVV10, with Bader's analysis of the density", "program": "our DFT code", "known_error": "In our tests on over 100 crystals, our DFT code's and VASP's mean charges of an element differed by 0.01 e in the median, and by about 0.3 e at most, in perchlorates, where our DFT code's match a calculation with all the electrons."}, "notes": ["A Bader charge is not an oxidation state: in a salt it's usually smaller, and in an alloy it also counts how the atoms share the space.", "Our own script averages the atoms' charges, and gives any maximum of the density on a bond between two like atoms of a non-metal or metalloid to those atoms.", "The remaining notes are on the crystal's structure and ground state.", "In a crystal of molecules, the gap in r²SCAN+rVV10 was typically 35 to 45% narrower than by G₀W₀ in our tests."], "structure": {"cell": {"a": 8.022, "b": 12.389, "c": 12.578, "beta": 128.93}, "sites": [["B", "4e", 0.0176, 0.1932, 0.1447], ["B", "4e", 0.0678, 0.1746, 0.3001], ["B", "4e", 0.2636, 0.2266, 0.8798], ["B", "4e", 0.2729, 0.1639, 0.2961], ["P", "4e", 0.0329, 0.6784, 0.7808], ["P", "4e", 0.2429, 0.1911, 0.7164], ["Br", "4e", 0.0421, 0.5851, 0.1326], ["Br", "4e", 0.1664, 0.6302, 0.5335], ["Br", "4e", 0.4479, 0.1697, 0.0612], ["Br", "4e", 0.4811, 0.0546, 0.351]], "relaxed_in": "r²SCAN+rVV10", "starting_structure": "a calculated one from the Materials Cloud three-dimensional crystals database, as copied in the data set Massive Atomic Diversity"}, "values": {"mean_charges_e": {"B": 0.6, "P": -0.01, "Br": -0.59}, "mean_basin_volumes_Å3": {"B": 7.5, "P": 26.4, "Br": 39.5}}, "ground_state": {"method": "r²SCAN+rVV10", "program": "our DFT code", "energy_above_hull_meV_per_atom": 256, "magnetic_order": "none"}, "run_times": {"this_property": ["Our DFT code, r²SCAN+rVV10 single point with Bader charges (40 atoms, 54 k-points): 29 s on 16 vCPUs (Intel Xeon)."]}}